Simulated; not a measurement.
{"formula": "Mg8Pt2Ag", "space_group": "Imm2", "property": "plasma frequency and Fermi velocity", "method": {"name": "r²SCAN", "program": "The DFT code and BoltzTraP2 26.3.1", "known_error": "In our tests on 28 metals, its plasma frequencies missed the measured ones by 13% in the median and were mostly too high, most of all in the magnets Fe and FeSn, at 1.7 and 2.6 times the measured."}, "notes": ["BoltzTraP2 interpolated the bands from 3306 irreducible k-points. The sums over the Fermi surface are at 300 K, without spin–orbit coupling. The plasma frequency is Drude's, unscreened. All electrons are taken to have one mean free path λ, which isn't calculated. Correlations that make electrons heavier are left out."], "structure": {"cell": {"a": 4.584, "b": 14.203, "c": 6.428}, "sites": [["Mg", "2a", 0, 0, 0], ["Mg", "2b", 0, 0.5, 0.2091], ["Mg", "4d", 0, 0.1667, 0.6597], ["Mg", "4d", 0, 0.2058, 0.1204], ["Mg", "4d", 0, 0.3914, 0.8119], ["Pt", "4d", 0, 0.3385, 0.4157], ["Ag", "2a", 0, 0, 0.4291]], "relaxed_in": "r²SCAN", "starting_structure": "a calculated one from the Alexandria database"}, "values": {"plasma_frequency_eV": 5.74, "rms_fermi_velocity_1e5_m_per_s": 8.36, "resistivity_times_mean_free_path_1e-16_ohm_m2": 13.1, "lowest_plasma_frequency_eV": 5.18, "highest_plasma_frequency_eV": 6.24, "resistivity_times_mean_free_path_along_best_axis_1e-16_ohm_m2": 11.4, "resistivity_times_mean_free_path_along_worst_axis_1e-16_ohm_m2": 15.5}, "ground_state": {"method": "r²SCAN", "program": "dft", "energy_above_hull_meV_per_atom": 53, "magnetic_order": "none"}, "notes_on_the_results": {"notes": ["The plasma frequency is 6.24 eV along a, 5.74 along c and 5.18 along b, with a root mean square of 5.74. On their own k-mesh, these sums have 0.34 states per eV and atom at the Fermi level.", "The resistivity times λ is 11.4 × 10⁻¹⁶ Ω m² along a, 12.9 along c and 15.5 along b, with a harmonic mean of 13.1."]}, "run_times": {"this_property": ["r²SCAN single point with band energies, 11 runs (11 atoms, 240 k-points): from 17 s (bands at 77 k-points) to 68 s (bands at 1,102 k-points) on 16 vCPUs (Intel Xeon), summing to 8.4 min.", "BoltzTraP2, band interpolation and Boltzmann transport, 4 runs (11 atoms, 7 bands): from 8 s (77 irreducible k-points) to 14 s (1,178 irreducible k-points) on 4 vCPUs (AMD EPYC), summing to 43 s.", "BoltzTraP2, band interpolation and Boltzmann transport (11 atoms, 7 bands, 3,306 irreducible k-points): 36 s on 32 vCPUs (AMD EPYC).", "Together these used 2.6 vCPU-hours."]}}